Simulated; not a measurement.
{"formula": "BaAg7Al5", "space_group": "Imm2", "property": "relaxed structure and formation energy", "method": {"name": "r²SCAN", "program": "dft", "known_error": "On alloys and other crystals with few anions or none in our tests, it missed measured formation enthalpies by 0.05 eV per atom and volumes by 1.5% on average. Its competing phases and elements may have used any of our builds. Put on one zero, their energies agreed within 0.13 meV per atom in nine of ten, but about one magnetic run in fifty ended in another state."}, "notes": ["A learned potential took the relaxation's first steps, and DFT finished it. No distortion of lower symmetry was looked for, except any that an order of spins or orbitals brings, so the crystal may be unstable against one.", "The hull is built from a list of measured and predicted phases of these elements, in the same method. Most of those were relaxed by a learned potential and then loosely by DFT, which in a few left the potential's cell as it was.", "In our tests the cohesive energies of 22 transition metals missed by 0.4 eV per atom on average, and a compound carries its elements' errors in proportion.", "The states at the Fermi level are averaged over about 0.1 eV.", "A label such as Ag1 counts that element's sites, in the structure's order.", "The formation energy is relative to bcc Ba, fcc Ag and fcc Al.", "Our list of phases has no other structure of this formula, so none was compared."], "structure": {"cell": {"a": 5.402, "b": 9.536, "c": 9.433}, "sites": [["Ba", "2a", 0, 0, 0], ["Ag", "2a", 0, 0, 0.3422], ["Ag", "2a", 0, 0, 0.6498], ["Ag", "2b", 0, 0.5, 0.271], ["Ag", "4d", 0, 0.2798, 0.5061], ["Ag", "4d", 0, 0.3488, 0.998], ["Al", "2b", 0, 0.5, 0.7392], ["Al", "8e", 0.2484, 0.2527, 0.2531]], "relaxed_in": "r²SCAN", "before_relaxation": {"source": "a calculated one from the Alexandria database", "space_group": "Imm2", "cell": {"a": 5.454, "b": 9.583, "c": 9.538}, "sites": [["Ba", "2a", 0, 0, 0], ["Ag", "2a", 0, 0, 0.3409], ["Ag", "2a", 0, 0, 0.6493], ["Ag", "2b", 0, 0.5, 0.2729], ["Ag", "4d", 0, 0.2817, 0.5071], ["Ag", "4d", 0, 0.349, 0.9971], ["Al", "2b", 0, 0.5, 0.735], ["Al", "8e", 0.2481, 0.252, 0.2538]]}}, "values": {"formation_energy_eV_per_atom": -0.138, "energy_above_hull_meV_per_atom": 33, "cohesive_energy_eV_per_atom": 3.22, "band_gap_eV": 0.0, "states_at_fermi_level_per_eV_per_atom": 0.27, "unenhanced_sommerfeld_coefficient_mJ_per_K2_per_mol_of_atoms": 0.64, "density_g_per_cm3": 7.02, "volume_Å3_per_atom": 18.69, "magnetic_order": "none", "dimensions_of_bonding": 3, "is_polar": true, "nearest_neighbours_Å": {"Al–Al": 2.68, "Ag–Al": 2.72, "Ba–Ag": 3.23}, "neighbours": {"Ba": "10 Ag at 3.23 to 3.46 Å and 10 Al (2 at 3.52, 4 at 3.58 and 4 at 3.65 Å)", "Ag1": "6 Al (2 at 2.87 and 4 at 2.88 Å), 7 Ag (1 at 2.90, 2 at 3.08 and 4 at 3.40 Å) and 1 Ba at 3.23 Å", "Ag2": "4 Al at 2.89 Å, 9 Ag (5 at 2.90 to 2.99 and 4 at 3.38 Å) and 1 Ba at 3.30 Å", "Ag3": "4 Al at 2.72 Å, 6 Ag (2 at 2.93, 2 at 2.95 and 2 at 3.05 Å) and 2 Ba at 3.46 Å [distorted icosahedron]", "Ag4": "5 Al (2 at 2.72, 2 at 2.75 and 1 at 3.04 Å), 5 Ag at 2.97 to 3.08 Å and 2 Ba at 3.42 Å [distorted icosahedron]", "Ag5": "5 Al (1 at 2.84, 2 at 2.85 and 2 at 2.90 Å), 8 Ag (4 at 2.88 to 2.97 and 4 at 3.38 to 3.40 Å) and 1 Ba at 3.33 Å", "Al1": "4 Al at 2.77 Å, 6 Ag (2 at 2.84, 2 at 2.87 and 2 at 3.04 Å) and 2 Ba at 3.52 Å [distorted icosahedron]", "Al2": "3 Al (1 at 2.68, 1 at 2.72 and 1 at 2.77 Å), 7 Ag at 2.72 to 2.90 Å and 2 Ba at 3.58 and 3.65 Å [icosahedron]"}, "lowest_mixture_of_other_formulas": [{"formula": "Ba2Ag5Al5", "space_group": "Amm2", "share_of_atoms": 0.462, "formation_energy_eV_per_atom": -0.306, "structure_is_from": "the Materials Project"}, {"formula": "Ag3Al", "space_group": "R3", "share_of_atoms": 0.308, "formation_energy_eV_per_atom": -0.064, "structure_is_from": "the Materials Project"}, {"formula": "AgAl", "space_group": "Pmmn", "share_of_atoms": 0.231, "formation_energy_eV_per_atom": -0.043, "structure_is_from": "Alexandria"}], "energy_above_that_mixture_meV_per_atom": 33}, "notes_on_the_results": {"notes": ["No lower state came from starting with parallel spins."]}, "run_times": {"relaxation_and_ground_state": ["The learned potential PET-MAD, first guess at the structure, which DFT may not use (13 atoms): 12 s on 4 vCPUs (AMD EPYC).", "r²SCAN single point, 4 runs (13 atoms): from 17 s (144 k-points, light settings) to 36 s (144 k-points, spin-polarised, light settings) on 4 vCPUs (AMD EPYC), summing to 1.8 min.", "r²SCAN single point (13 atoms, 360 k-points): 16 s on 16 vCPUs (AMD EPYC).", "r²SCAN relaxation, 2 runs (13 atoms): 17 s (160 k-points, 5 steps) and 22 s (360 k-points, 4 steps) on 16 vCPUs (AMD EPYC).", "r²SCAN single point with band energies (13 atoms, 180 k-points, bands at 145 k-points): 24 s on 16 vCPUs (AMD EPYC).", "Together these used 29 vCPU-minutes."]}}